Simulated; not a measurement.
{"formula": "HoSI", "space_group": "Pmmn", "property": "lattice thermal conductivity", "of": {"temperature_K": 300}, "method": {"name": "the phonons' Boltzmann equation with three-phonon, four-phonon and isotope scattering, and wave-like tunnelling between branches, on forces from r²SCAN+rVV10", "program": "Our DFT code, phono3py 4.13 and FourPhonon 1.3, with our own scripts for the force constants", "known_error": "In our test of r²SCAN+rVV10 near 300 K on 14 crystals of layers or chains, and none of molecules, it was typically a factor of 1.4 from the measured value, and mostly too high."}, "notes": ["The crystal is taken as perfectly ordered, and any mixing of its elements on one kind of site, as in a solid solution, would usually lower the conductivity, and greatly if their masses differ widely.", "The conductivity is a mean over directions, for the perfect lattice as it is at 0 K, whether or not that survives to this temperature.", "The force constants were fitted to the forces in 156 randomly displaced supercells, with Born charges found by perturbation theory in our DFT code with r²SCAN.", "Across weak bonds the value is the least sure: in three layered crystals, other random supercells moved it by 11 to 24%, and the ratio of the best direction to the worst by up to 37%.", "The strongest bonds set the cubic forces' share, which says little of a loosely held atom.", "The carriers' medians are weighted by the heat that each mode carries, and that of the free path needn't be the product of the other two. These medians follow whichever modes still carry the heat, so more scattering can raise them.", "The carriers' speed along a direction is only its part that way, and the figures that name no direction are of the mean.", "Branches are counted from the lowest at each wavevector.", "The phonons' mesh has 1,989 wavevectors, and a listed mode's share of the heat is that of all its equivalent wavevectors together. The modes nearest Γ also stand for the longer waves that the mesh misses, so their shares, and those of the lowest frequencies, depend on the mesh. The four-phonon rates are sampled at random, so the lifetime and share of a mode that is scattered mostly that way can be far off.", "Tunnelling between branches is in the conductivity, and is left out of the shares of the heat and of the medians.", "The grains' walls are taken to scatter every phonon. The values by axis within one grain have the bulk crystal's tunnelling.", "The 4f levels of Ho, which scatter phonons and hold heat in a real crystal, are left out.", "Wavevectors q are in the reciprocal axes of the conventional cell.", "Our tests of these vibrations against measurement had no crystal with a partly filled 4f shell in the core.", "The values leave out spin–orbit coupling.", "The remaining notes are on the crystal's structure and ground state.", "Ho is calculated as trivalent, with its 4f electrons held in the core, so their moment and levels are left out. Its PAW file is pslibrary's, regenerated with an added f projector that was set by agreement with VASP.", "The gap in r²SCAN+rVV10 is usually too narrow, but the 4f levels that are left out, above all Pr's and Tb's, can really lie inside a wide gap, and make the real one narrower still.", "With spin–orbit coupling a gap in r²SCAN+rVV10 is usually too narrow, so it needn't be nearer the real one than the gap without.", "The ground state's values with spin–orbit coupling are our DFT code's without it, plus the changes that VASP finds in r²SCAN, since our DFT code can't add it with our PAW files that hold 4f electrons in the core."], "caution": "The crystal's structure or ground state is in some doubt; see the notes after the results.", "values": {"conductivity_W_per_m_K": 2.4, "conductivity_by_axis_W_per_m_K": {"a": 3.8, "b": 3.1, "c": 0.46}, "isotopically_pure_conductivity_W_per_m_K": 2.5, "conductivity_in_100_nm_grains_W_per_m_K": 1.9, "conductivity_by_axis_within_one_100_nm_grain_W_per_m_K": {"a": 2.8, "b": 2.5, "c": 0.34}, "frequency_below_which_heat_is_carried_in_100_nm_grains_cm-1": {"50%": 62, "90%": 237}, "percent_of_heat_by_the_lowest_three_branches_in_100_nm_grains": 35, "lattice_thermal_diffusivity_mm2_per_s": 2.1, "isochoric_heat_capacity_MJ_per_m3_K": 1.18, "heat_carriers": {"median_free_path_nm": 12, "median_speed_km_per_s": 1.6, "median_lifetime_ps": 9.0, "percent_of_heat_capacity_that_carries_half_the_heat": 6.8}, "heat_carriers_along_the_best_direction": {"median_speed_km_per_s": 1.3, "median_lifetime_ps": 10, "percent_of_heat_capacity_that_carries_half_the_heat": 3.2}, "heat_carriers_along_the_worst_direction": {"median_speed_km_per_s": 0.8, "median_lifetime_ps": 14, "percent_of_heat_capacity_that_carries_half_the_heat": 0.58}, "frequency_below_which_heat_is_carried_cm-1": {"50%": 53, "90%": 227}, "percent_of_heat_by_frequency_cm-1": {"0 to 50": 47, "50 to 100": 29, "100 to 150": 11, "150 to 200": 0, "200 to 250": 6, "250 to 300": 3, "over 300": 3}, "percent_of_heat_by_branch": {"1": 9, "2": 17, "3": 21, "4": 8, "5": 7, "6": 6, "7 to 18": 33}, "modes_that_carry_the_most_heat": [{"branch": 3, "at": "q = (1/17, 0, 0)", "equivalent_wavevectors": 2, "frequency_cm-1": 17, "speed_km_per_s": 3.5, "lifetime_ps": 160, "percent_of_heat": 3.3}, {"branch": 2, "at": "q = (1/17, 0, 0)", "equivalent_wavevectors": 2, "frequency_cm-1": 10, "speed_km_per_s": 2.0, "lifetime_ps": 430, "percent_of_heat": 3.1}, {"branch": 2, "at": "q = (0, 1/13, 0)", "equivalent_wavevectors": 2, "frequency_cm-1": 10, "speed_km_per_s": 2.0, "lifetime_ps": 370, "percent_of_heat": 2.6}, {"branch": 2, "at": "q = (1/17, 1/13, 0)", "equivalent_wavevectors": 4, "frequency_cm-1": 16, "speed_km_per_s": 2.1, "lifetime_ps": 94, "percent_of_heat": 1.2}, {"branch": 3, "at": "q = (1/17, 0, 1/9)", "equivalent_wavevectors": 4, "frequency_cm-1": 19, "speed_km_per_s": 3.3, "lifetime_ps": 39, "percent_of_heat": 1.1}, {"branch": 2, "at": "q = (1/17, 0, 1/9)", "equivalent_wavevectors": 4, "frequency_cm-1": 12, "speed_km_per_s": 1.9, "lifetime_ps": 110, "percent_of_heat": 1.1}, {"branch": 2, "at": "q = (1/17, 1/13, 1/9)", "equivalent_wavevectors": 8, "frequency_cm-1": 17, "speed_km_per_s": 2.0, "lifetime_ps": 46, "percent_of_heat": 0.9}, {"branch": 3, "at": "q = (1/17, 1/13, 0)", "equivalent_wavevectors": 4, "frequency_cm-1": 24, "speed_km_per_s": 2.8, "lifetime_ps": 38, "percent_of_heat": 0.9}], "heat_capacity_weighted_anharmonic_linewidth_percent_of_frequency": 1.8, "cubic_forces_at_classical_thermal_displacements_percent_of_harmonic": 19, "four_phonon_percent_of_heat_carrying_phonons_scattering": 22, "tunnelling_percent_of_conductivity": 2}, "structure": {"origin_choice": 2, "cell": {"a": 4.133, "b": 5.307, "c": 9.135}, "sites": [["Ho", "2a", 0.25, 0.25, 0.1209], ["S", "2b", 0.25, 0.75, 0.0724], ["I", "2b", 0.25, 0.75, 0.6393]], "relaxed_in": "r²SCAN+rVV10", "starting_structure": "a calculated one from the Materials Project"}, "ground_state": {"method": "r²SCAN+rVV10", "program": "our DFT code", "energy_above_hull_meV_per_atom": 0, "magnetic_order_without_4f_moments": "none"}, "notes_on_the_results": {"notes": ["The conductivity would be 38% higher without four-phonon scattering, and 1% lower in the relaxation-time approximation.", "Our own correction for the longest sound waves, which phono3py's mesh samples poorly, gives 8% of the conductivity.", "By the fitted force constants, the lowest optical mode at Γ is 38 cm⁻¹, moving the atoms mostly along b, with 61% of its kinetic energy on I and 34% on Ho; and the lowest mode of the waves that double the cell, at q = (0, 0, 1/2), is 20 cm⁻¹, moving the atoms mostly along a, with 55% of its kinetic energy on Ho, 34% on I and 10% on S. Under 40 cm⁻¹ the fit can be off by tens of cm⁻¹, and can hide a weak instability.", "A separate calculation of its harmonic spectrum, by frozen waves, found no imaginary mode at its own wavevectors.", "The remaining notes are on the crystal's structure and ground state.", "The ground state's band edges weren't searched for again with spin–orbit coupling, so its gap with that may be too wide."]}, "run_times": {"this_property": ["Drawing of randomly displaced supercells: 1 s on 4 vCPUs (Intel Xeon).", "Our DFT code, r²SCAN+rVV10 single point, 108 runs: from 14 s (18 atoms, 6 k-points) to 35 s (24 atoms, 2×2×2 k-mesh) on 4 vCPUs (AMD EPYC), summing to 39 min.", "Our DFT code, r²SCAN+rVV10 single point, 52 runs (30 atoms): from 10 s (6 k-points) to 22 s (2×2×2 k-mesh) on 16 vCPUs (AMD EPYC), summing to 12 min.", "Our DFT code, r²SCAN DFPT permittivity and Born charges with their ground state (6 atoms, 105 k-points, 192-point k-mesh for the field's response in a reduced basis, 576-point k-mesh for the sum of the electric susceptibility): 73 s on 16 vCPUs (AMD EPYC).", "phono3py and FourPhonon, phonon Boltzmann transport with three-phonon scattering and randomly sampled four-phonon processes, after a fit of force constants to given forces (6 atoms, 1,989 three-phonon q-points): 4.5 min on 16 vCPUs (Intel Xeon).", "Together these used 7.4 vCPU-hours."]}}